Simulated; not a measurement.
{"formula": "Tl2Hg3S4", "space_group": "C2/c", "property": "orbital make-up of the electronic states", "method": {"name": "r²SCAN+rVV10, with Löwdin's projections of the states", "program": "our DFT code", "known_error": "In our tests on 61 crystals, our DFT code and VASP agreed within 0.05 eV on a centre and 1 point on a share nine times in ten, but another choice of orbitals often changes a share by 10 to 60% of itself, and typically moves a centre by 0.1 eV, or by 0.3 for an early metal's d and 0.7 for a metal's p."}, "notes": ["Our DFT code projects the states on free atoms' orbitals, made orthogonal by Löwdin's method, and our own script averages over energy, so counts and shares are approximate.", "A shell's centre is the mean energy of the middle 80% of its filled states, over all its element's atoms, and its marks are the means around their 10% and 90% points. Its count includes its share of the bonds, so a formally empty shell has one too.", "Energies are from the valence-band top, and states are counted down to −17 eV. A shell may have gaps between its marks, so its centre is a mean and needn't be a level. Weight in a distant band can pull a mark far out, and the centre too.", "The shares of the highest filled and the lowest empty state are means over any states that are degenerate with them. Those within 0.3 eV can differ, since a flatter band nearby can outweigh that state.", "The rest of the states lies in shells that aren't named, such as most elements' outer s, or in no orbital, as between the atoms. At the lowest empty state it is so large that the named shells are a poor description. Most metals' empty p shells aren't projected on, so their neighbours' counts and shares take in part of that weight.", "These states are calculated without spin–orbit coupling, which would split Hg 5d and Tl 6p.", "The remaining notes are on the crystal's structure and ground state.", "The gap in r²SCAN+rVV10 is typically 20 to 30% too narrow, by our tests."], "values": {"filled_shells": {"Tl 6s": {"electrons_per_atom": 1.8, "centre_eV": -4.09, "lower_mark_eV": -6.5, "upper_mark_eV": -0.6}, "Tl 6p": {"electrons_per_atom": 1.2, "centre_eV": null, "lower_mark_eV": null, "upper_mark_eV": -0.7}, "Hg 5d": {"electrons_per_atom": 9.9, "centre_eV": -6.46, "lower_mark_eV": -7.2, "upper_mark_eV": -5.2}, "S 3p": {"electrons_per_atom": 4.8, "centre_eV": -2.13, "lower_mark_eV": -5.9, "upper_mark_eV": -0.5}}, "shares_within_0.3_eV_of_the_valence_band_top_percent": {"S 3p": 70, "Tl 6s": 15, "Tl 6p": 7, "Hg 5d": 5, "the rest": 3}, "shares_within_0.3_eV_of_the_conduction_band_bottom_percent": {"Tl 6p": 35, "S 3p": 22, "Hg 5d": 2, "Tl 6s": 2, "the rest": 39}, "shares_of_the_highest_filled_state_percent": {"S 3p": 70, "Tl 6s": 18, "Tl 6p": 7, "Hg 5d": 4, "the rest": 2}, "shares_of_the_lowest_empty_state_percent": {"S 3p": 30, "Tl 6p": 5, "Hg 5d": 4, "Tl 6s": 2, "the rest": 59}}, "structure": {"cell": {"a": 11.538, "b": 6.734, "c": 12.999, "beta": 114.91}, "sites": [["Tl", "8f", 0.1744, 0.0786, 0.0499], ["Hg", "4e", 0, 0.125, 0.25], ["Hg", "8f", 0.059, 0.3869, 0.6527], ["S", "8f", 0.0888, 0.3516, 0.4265], ["S", "8f", 0.1804, 0.1117, 0.7556]], "relaxed_in": "r²SCAN+rVV10", "starting_structure": "a measured one from the Crystallography Open Database"}, "ground_state": {"method": "r²SCAN+rVV10", "program": "our DFT code", "energy_above_hull_meV_per_atom": 0, "magnetic_order": "none"}, "notes_on_the_results": {"notes": ["Part of Tl 6p lies far down, among the s bands, which pull its lower mark down to −12.6 eV, and can pull its centre too, which comes out at −4.19 eV, so neither is given as a value."]}, "run_times": {"this_property": ["Our DFT code, r²SCAN+rVV10 single point with density of states (18 atoms, 5×5×5 k-mesh, 10×10×10 k-mesh for the density of states): 80 s on 16 vCPUs (AMD EPYC)."]}}